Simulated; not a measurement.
{"formula": "Sr5Ir3O12", "space_group": "P-62m", "property": "electron–phonon coupling and superconductivity", "method": {"name": "An attempt at harmonic phonons and their coupling to the electrons by linear response in r²SCAN, without spin–orbit coupling, and then at the isotropic Eliashberg equations, with an assumed μ* of 0.13, the conventional value (arXiv:cond-mat/9604124), which we take at the phonons' root mean square energy", "program": "dft", "known_error": "In our tests on 39 superconductors it gave 0.3 to 5.5 times the measured transition temperature, and typically 1.3 times, on 20 its λ was typically 1.5 times the value inferred from experiment, and a few metals that hardly superconduct, or don't, got transitions of up to 12 K."}, "notes": ["Spin–orbit coupling is left out, which may matter with Ir.", "The remaining notes are on the crystal's structure and ground state.", "Without a U, r²SCAN can turn an insulating oxide or halide with moments into a metal.", "The magnetic orders were compared without spin–orbit coupling, which is strong on Ir, and can change which is lowest.", "r²SCAN can give a metal moments that are too large, or that the real one lacks, and can choose the wrong order."], "caution": "The crystal's structure or ground state is in some doubt; see the notes after the results.", "values": {"electron_phonon_coupling_lambda": null, "superconducting_temperature_K": null}, "structure": {"cell": {"a": 9.874, "c": 3.279}, "sites": [["Sr", "2c", "1/3", "2/3", 0], ["Sr", "3f", 0.2805, 0, 0], ["Ir", "3g", 0.6647, 0, 0.5], ["O", "3f", 0.5409, 0, 0], ["O", "3f", 0.7905, 0, 0], ["O", "6k", 0.214, 0.4416, 0.5]], "relaxed_in": "r²SCAN", "starting_structure": "a guess, made by putting other elements into another crystal's structure, and relaxing or resizing it with learned potentials"}, "ground_state": {"method": "r²SCAN", "program": "dft", "energy_above_hull_meV_per_atom": 0, "magnetic_order": "ferrimagnetic", "kind_of_order_is_decided_in_this_method": false}, "notes_on_the_results": {"notes": ["No value is given. The ground state has moments, which a run in PBEsol didn't keep, and this calculation is of the crystal without them.", "It is a semimetal or a poor metal, with a plasma energy of 1.4 eV in r²SCAN, whose few carriers depend too much on the functional and the mesh. The run for the linear response has 3.0 times as many states at the Fermi level as the ground state's, so its coupling could be that of another state. Relaxed again, its volume is 0.9% smaller. The run's numbers follow all the same. They may be far off.", "The DFT code relaxed the crystal again in r²SCAN, where its volume is 0.9% smaller. Linear response gave its harmonic phonons and their coupling to the electrons, on a mesh that stands for a supercell 13 Å wide. The electrons' smearing of 0.4 eV, with which the phonons were calculated, can hide a weak charge-density wave. For the sums over the Fermi surface, the phonons and their coupling were interpolated onto a much denser mesh.", "Coupling: λ = 0.18, with 0.57 states per eV per atom at r²SCAN's Fermi level. The density of states is averaged over much less than 0.1 eV, and a mean over that range differs from it. The phonons that couple have a logarithmic mean of 35.9 meV and a root mean square of 46.4 meV, so λ⟨ω²⟩ = 384 meV². That product goes inversely as the mass of the atoms that move, so it weighs light atoms most, and compares the strength of scattering only between crystals of like masses. The highest phonon is 79.4 meV.", "Phonons under 48.0 meV give half of λ. By wavevector, the 32% of the zone that couples most strongly gives half. The three lowest of the 60 branches give 4%. By the atoms that move, Sr gives 0.03, Ir gives 0.03 and O gives 0.12.", "Transition: the isotropic Eliashberg equations give none down to 0.1 K with an assumed repulsion of μ* = 0.13, or even 0.10.", "The coupling makes the electrons 1 + λ = 1.18 times as heavy, and with that their heat capacity over the temperature is γ = 31.93 mJ/(mol K²) per formula unit. The bands alone give a plasma energy of E = 1.4 eV and a Fermi speed of v = 0.13 × 10⁶ m/s, in the mean over directions. With no isotropic transition, no gap, penetration depth or coherence length is given.", "With an eighth of the points on the mesh for the Fermi surface, λ comes out within 1%. The density of states on the mesh for the Fermi surface is 5% below the converged one, so λ is probably about as much too low. The figure that is given for the states at the Fermi level is the converged one, and not the mesh's. The phonons' own mesh wasn't refined.", "The remaining notes are on the crystal's structure and ground state.", "The magnetic order is undecided, since the lowest states are too close to rank with confidence.", "Spin–orbit coupling takes the ground state's density of states at the Fermi level from 0.19 to 0.24 per eV per atom."]}, "run_times": {"this_property": ["r²SCAN single point, 2 runs (20 atoms): 11 s (63 k-points) and 38 s (375 k-points) on 4 vCPUs (AMD EPYC).", "r²SCAN relaxation (20 atoms, 176 k-points, 6 steps): 18 s on 16 vCPUs (AMD EPYC).", "r²SCAN DFPT electron–phonon coupling with its ground state, Boltzmann resistivity and Eliashberg equations (20 atoms, 432 k-points, 16-point q-mesh, 5,488-point fine k- and q-mesh): 34 min on 60 vCPUs (Intel Xeon).", "Together these used 34 vCPU-hours."]}}